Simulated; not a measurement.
{"formula": "Ta5Ge3", "space_group": "I4/mcm", "property": "relaxed structure and ground state", "method": {"name": "B3LYP", "program": "dft", "in_general": "The crystal is relaxed with density functional theory in a plane-wave PAW code, using B3LYP, a hybrid functional that was fitted to molecules, with a fifth of exact exchange, with spin. DFT starts from a learned potential's guess (PET-MAD or PET-OMat) where that lies near the starting structure, and from the starting structure too where the guess goes far. A few collinear magnetic orders are tried wherever a moment survives, and the relaxation keeps the starting symmetry unless such an order lowers it. All this is at 0 K, for perfectly ordered crystals, without zero-point energy, spin–orbit coupling, a Hubbard U or long-range dispersion forces. Here r²SCAN relaxes each crystal first and searches its magnetic orders. B3LYP then relaxes it again on a coarser k-mesh, and its energy is corrected to the usual mesh by the change that r²SCAN shows between the two. In HSE06, where we tested it, that leaves an error of about 2 meV per atom in an insulator, and up to 20 in a metal. Where both functionals give a crystal no moments and a gap of over 0.15 eV, and r²SCAN shows that the coarser mesh displaces its structure, that is corrected in the same way."}, "notes": ["B3LYP began from r²SCAN's result, and ran on a coarser k-mesh. Its energy is corrected to the usual mesh by the change that r²SCAN shows between the two, which in a metal leaves it uncertain by 5 to 20 meV per atom."], "values": {"volume_Å3_per_atom": 16.98, "density_g_per_cm3": 13.72, "formation_energy_eV_per_atom": -0.316, "band_gap_eV": 0.0, "magnetic_order": "none"}, "structure": {"cell": {"a": 6.688, "c": 12.15}, "sites": [["Ta", "4c", 0, 0, 0], ["Ta", "16l", 0.1599, 0.6599, 0.1544], ["Ge", "4a", 0, 0, 0.25], ["Ge", "8h", 0.3628, 0.8628, 0]], "relaxed_in": "B3LYP", "starting_structure": "a calculated one from the Materials Project", "before_relaxation": {"space_group": "I4/mcm", "cell": {"a": 6.635, "c": 12.017}, "sites": [["Ta", "4c", 0, 0, 0], ["Ta", "16l", 0.1608, 0.6608, 0.1538], ["Ge", "4a", 0, 0, 0.25], ["Ge", "8h", 0.3641, 0.8641, 0]]}}, "notes_on_the_results": {"notes": ["Relaxed Ta₅Ge₃: space group I4/mcm, 16 atoms in the primitive cell, 16.98 Å³ per atom, 13.72 g/cm³", "Neighbours: Ta1 has 6 Ge (4 at 2.59 and 2 at 3.04 Å) and 8 Ta at 3.14 Å. Ta2 has 5 Ge (1 at 2.68, 2 at 2.74 and 2 at 2.77 Å) and 10 Ta (6 at 2.88 to 3.16 and 4 at 3.55 Å). Ge1 has 10 Ta (8 at 2.77 and 2 at 3.04 Å). Ge2 has 8 Ta (2 at 2.59, 2 at 2.68 and 4 at 2.74 Å) and 1 Ge at 2.60 Å.", "Formation energy: −0.316 eV per atom, from bcc Ta (space group Im-3m) and Ge (space group Fd-3m).", "Magnetism: no moments. No lower state with moments came from a search in r²SCAN, or from a start with high spins in B3LYP.", "r²SCAN had relaxed the crystal to 16.50 Å³ per atom.", "Band gap (B3LYP): none, so it is a metal."]}, "run_times": {"this_calculation": ["r²SCAN single point, 7 runs (16 atoms): from 7 s (147 k-points, light settings) to 27 s (392 k-points) on 4 vCPUs, summing to 1.7 min.", "r²SCAN relaxation (16 atoms, 144 k-points, 5 steps): 13 s on 16 vCPUs (AMD EPYC).", "B3LYP single point (16 atoms, 75 k-points): 2.5 min on 16 vCPUs (Intel Xeon).", "B3LYP single point, 2 runs (16 atoms, 75 k-points, spin-polarised): 2.7 to 3.1 min each on 32 vCPUs.", "B3LYP relaxation (16 atoms, 75 k-points, 7 steps): 14 min on 16 vCPUs (Intel Xeon).", "Together these used 7.6 vCPU-hours."]}}